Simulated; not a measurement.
{"formula": "LaIrAl4", "space_group": "Pmma", "property": "relaxed structure and formation energy", "method": {"name": "r²SCAN", "program": "dft", "known_error": "On alloys and other crystals with few anions or none in our tests, it missed measured formation enthalpies by 0.05 eV per atom and volumes by 1.5% on average. Its competing phases and elements may have used any of our builds. Put on one zero, their energies agreed within 0.13 meV per atom in nine of ten, but about one magnetic run in fifty ended in another state."}, "notes": ["A learned potential took the relaxation's first steps, and DFT finished it. No distortion of lower symmetry was looked for, except any that an order of spins or orbitals brings, so the crystal may be unstable against one.", "The values with spin–orbit coupling rest on a further run, with no atom moved. All the others leave it out.", "The hull is built from a list of measured and predicted phases of these elements, in the same method. Most of those were relaxed by a learned potential and then loosely by DFT, which in a few left the potential's cell as it was.", "In our tests the cohesive energies of 22 transition metals missed by 0.4 eV per atom on average, and a compound carries its elements' errors in proportion.", "The states at the Fermi level are averaged over about 0.1 eV.", "A label such as Al1 counts that element's sites, in the structure's order.", "The formation energy is relative to double hcp La, fcc Ir and fcc Al.", "Our list of phases has no other structure of this formula, so none was compared."], "structure": {"cell": {"a": 7.788, "b": 4.169, "c": 7.109}, "sites": [["La", "2e", 0.25, 0, 0.3781], ["Ir", "2e", 0.25, 0, 0.8077], ["Al", "2a", 0, 0, 0], ["Al", "2f", 0.25, 0.5, 0.0419], ["Al", "4j", 0.0674, 0.5, 0.7037]], "relaxed_in": "r²SCAN", "before_relaxation": {"source": "a calculated one from the Open Quantum Materials Database", "space_group": "Pmma", "cell": {"a": 7.806, "b": 4.185, "c": 7.122}, "sites": [["La", "2e", 0.25, 0, 0.3769], ["Ir", "2e", 0.25, 0, 0.8056], ["Al", "2a", 0, 0, 0], ["Al", "2f", 0.25, 0.5, 0.0422], ["Al", "4j", 0.0665, 0.5, 0.6981]]}}, "values": {"formation_energy_eV_per_atom": -0.753, "energy_above_hull_meV_per_atom": 44, "cohesive_energy_eV_per_atom": 4.99, "band_gap_eV": 0.0, "states_at_fermi_level_per_eV_per_atom": 0.16, "unenhanced_sommerfeld_coefficient_mJ_per_K2_per_mol_of_atoms": 0.38, "density_g_per_cm3": 6.32, "volume_Å3_per_atom": 19.24, "magnetic_order": "none", "formation_energy_with_spin_orbit_eV_per_atom": -0.748, "band_gap_with_spin_orbit_eV": 0.0, "states_at_fermi_level_with_spin_orbit_per_eV_per_atom": 0.16, "dimensions_of_bonding": 3, "is_polar": false, "nearest_neighbours_Å": {"Ir–Al": 2.38, "La–Ir": 3.05}, "neighbours": {"La": "1 Ir at 3.05 Å and 12 Al at 3.17 to 3.42 Å", "Ir": "8 Al (2 at 2.38, 4 at 2.63 and 2 at 2.67 Å) and 1 La at 3.05 Å", "Al1": "2 Ir at 2.38 Å (180° apart), 8 Al (4 at 2.87 and 4 at 3.01 Å) and 2 La at 3.32 Å [distorted cuboctahedron]", "Al2": "2 Ir at 2.67 Å, 8 Al (2 at 2.79, 4 at 2.87 and 2 at 3.06 Å) and 2 La at 3.17 Å [distorted cuboctahedron]", "Al3": "2 Ir at 2.63 Å, 6 Al at 2.79 to 3.08 Å and 4 La (2 at 3.29 and 2 at 3.42 Å)"}, "lowest_mixture_of_other_formulas": [{"formula": "La2Ir3Al9", "space_group": "Cmcm", "share_of_atoms": 0.778, "formation_energy_eV_per_atom": -0.887, "structure_is_from": "the Materials Project"}, {"formula": "LaAl3", "space_group": "P6_3/mmc", "share_of_atoms": 0.222, "formation_energy_eV_per_atom": -0.481, "structure_is_from": "the Materials Project"}], "energy_above_that_mixture_meV_per_atom": 44}, "notes_on_the_results": {"notes": ["The relaxed crystal is itself among the listed phases, one built by analogy with a form of LaCoAl₄.", "No lower state came from starting with parallel spins.", "Its electrons could fill whole bands, but these overlap the next by at least 0.79 eV."]}, "run_times": {"relaxation_and_ground_state": ["The learned potential PET-MAD, first guess at the structure, which DFT may not use (12 atoms): 10 s on 4 vCPUs (AMD EPYC).", "r²SCAN single point, 4 runs (12 atoms): from 10 s (144 k-points, light settings) to 37 s (144 k-points, spin-polarised, light settings) on 4 vCPUs (Intel Xeon), summing to 1.7 min.", "r²SCAN single point (12 atoms, 400 k-points): 14 s on 16 vCPUs (Intel Xeon).", "r²SCAN relaxation (12 atoms, 168 k-points, 5 steps): 11 s on 16 vCPUs (AMD EPYC).", "r²SCAN single point with band energies (12 atoms, 224 k-points, bands at 198 k-points): 9 s on 16 vCPUs (AMD EPYC).", "r²SCAN single point with density of states (12 atoms, 108 k-points, 864-point k-mesh for the density of states): 8 s on 16 vCPUs (AMD EPYC).", "r²SCAN+SOC single point with density of states (12 atoms, 108 k-points, 864-point k-mesh for the density of states): 26 s on 16 vCPUs (AMD EPYC).", "Together these used 25 vCPU-minutes."]}}